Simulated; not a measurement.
{"step": "cyclo[CH(SiCl2)CHCHCHCH]* → (Cp)* + SiCl2*", "abbreviations": {"Cp": "cyclopentadienyl, C5H5"}, "face": "PtSi(011)", "about": "Part of a network of reactions for the thermal atomic layer deposition of PtSi on itself. The slab was cut from the crystal at rev-vdW-DF2's lattice (a = 5.657, b = 3.626, c = 5.967 Å), and is 8.2 Å thick, with its lowest 50% of atoms held and Si outermost. In rev-vdW-DF2 it had the lowest surface energy of 37 endings of 9 low-index faces that aren't polar, each in its smallest cell, at chemical potentials midway between those of the film's equilibria with its two neighbouring solids. In rev-vdW-DF2's tests of this slab with Cl, CO and an adatom, a finer k-mesh than the energies' moved an energy of adsorption by up to 0.02 eV (1.4%), and more held layers by 0.11 eV (9.7%), where the percentages are of those energies' mean size.", "method": "Plane-wave PAW DFT in our DFT code. rev-vdW-DF2 made the structures and vibrations, from starts that learned potentials proposed, and r²SCAN+rVV10, optB88-vdW and RPBE are single points on those structures. optB88-vdW is close kin to rev-vdW-DF2, so their agreement shows little, and RPBE has no dispersion, so it binds large fragments too weakly. A star marks what is adsorbed. Each fragment is alone in its cell on a clean face, where a film that grows is crowded and rough. Energies are electronic, with no zero-point energy unless they say so. The slab is Pt48Si48, with its lowest 48 atoms held, in a cell of 1.58 nm² by 25 Å, with a dipole correction. Its k-mesh is 2×2 shifted for structures and 2×2 shifted for energies, which are extrapolated from a Gaussian smearing of 0.2 eV. Each energy had a search for lower electronic states. rev-vdW-DF2's also tested for a magnet, and the other methods have spin only where it found one. Wavenumbers are with the slab held still, so by the reduced mass the stretch of a bond to one of its atoms is too low, by up to about half where that atom is much the lighter. Reactants and products are each at their lowest found, and apart, from runs that aren't among those timed here. Atoms count as bonded within 1.22 times the sum of their covalent radii plus 0.1 Å, and hollows of different stacking aren't told apart.", "search": "The learned potential PET-MAD began 18 scans and 40 guesses with the bonds half made, and refined the lowest, which it also tried at 24 other places. Another learned potential climbed from 32 copies of the lowest tops. DFT tried 4 of the lowest paths, and a lower one may exist. Moves between sites and conformers are taken to be faster than the step. One calculator jumped between all these structures, which is the likely cause of any warning on its trajectory's energy.", "known_errors": ["Against 15 barriers of small molecules on Ru, Rh, Ir and NiAl, derived from measurements (three are those of functionals that match molecular beams, one of them RPBE), the mean absolute error was 0.41 eV (46% of the mean size) in rev-vdW-DF2, 0.50 (55%) in r²SCAN+rVV10, 0.35 (39%) in optB88-vdW and 0.16 (18%) in RPBE. On average rev-vdW-DF2 put the 7 from the gas 0.56 eV (77%) too low, the 5 splittings on the surface 0.29 eV (31%) too low and the 3 recombinations 0.28 eV (22%) too high. In rev-vdW-DF2, 29 differences between them of over 0.2 eV (0.87 on average) were 58% off, and 86% had the right sign. So rev-vdW-DF2 missed our pass mark (0.2 eV and 25%, with differences under 50% off and 85% right in sign). RPBE met it. Trends between faces are barely tested. No measured case had a halogen, a precursor or a large ligand, or was on Mo or a silicide.", "A random 162 steps were searched again on PET-MAD alone, about three times as hard and from another seed. In rev-vdW-DF2 its top was over 0.1 eV lower (about 14% of a typical barrier) in 24, and that much higher in 11. Only 10 of the lower ones were converged saddles that lead to the products, and those were at most 0.5 eV lower.", "As a test of the program alone, VASP made r²SCAN+rVV10 single points on the same structures for 1099 steps of smaller fragments without spin. Its barriers differed from our DFT code's by a mean 0.004 eV (0.6% of their mean size), and by at most 0.03."], "outcome": "The top is a saddle that was converged on DFT's forces, with a negative curvature along its mode. DFT relaxations from its two sides gave the structures before and after it. Those could stop at 0.05 eV/Å, so either may be a shelf and no true minimum.", "top_above_the_reactants_eV": {"rev-vdW-DF2": 1.42, "r²SCAN+rVV10": 1.58, "optB88-vdW": 1.47, "RPBE": 1.31, "range": "0.27 eV, 19% of their mean size (0.16 eV without RPBE)"}, "reaction_energy_eV": {"rev-vdW-DF2": 0.64, "r²SCAN+rVV10": 0.72, "optB88-vdW": 0.71, "RPBE": 0.34, "range": "0.38 eV, 63% of their mean size (0.08 eV without RPBE)", "signs": "agree"}, "rates": {"about": "By transition-state theory, at kT/h over the highest in free energy of the top and the two sides, with no tunnelling, diffusion or count of equivalent paths. Where two fragments meet, a constant is per site, and is to be multiplied by both coverages. The adsorbate's atoms vibrate harmonically on a rigid slab, with imaginary modes and those under 50 cm⁻¹ raised to that, which understates the entropy of what is loosely bound.", "°C": [200, 300, 400], "forward": {"rev-vdW-DF2_zero_point_change_to_the_top_eV": -0.07, "rev-vdW-DF2_prefactor_over_the_top_at_300_°C_per_s": "2.1e+13", "log10_rate_constant_per_s": {"rev-vdW-DF2": [-1.2, 1.4, 3.3], "r²SCAN+rVV10": [-2.8, 0.1, 2.1], "optB88-vdW": [-1.6, 1.0, 2.9], "RPBE": [0.0, 2.4, 4.1], "range": [2.8, 2.3, 2.0], "range_without_RPBE": [1.6, 1.3, 1.2]}}, "backward": {"rev-vdW-DF2_zero_point_change_to_the_top_eV": -0.02, "rev-vdW-DF2_prefactor_over_the_top_at_300_°C_per_s": "3.9e+12", "log10_rate_constant_per_s": {"rev-vdW-DF2": [4.5, 5.9, 6.9], "r²SCAN+rVV10": [3.7, 5.3, 6.4], "optB88-vdW": [4.8, 6.1, 7.1], "RPBE": [2.4, 4.2, 5.5], "range": [2.4, 1.9, 1.6], "range_without_RPBE": [1.1, 0.8, 0.7]}}}, "in_rev-vdW-DF2": {"apart": {"cyclo[CH(SiCl2)CHCHCHCH]*": "Si to 1 Pt; C to 1 Si (×2)", "(Cp)*": "C to 1 Si (×2); C to 1 Pt", "SiCl2*": "Si to 2 Pt and 1 Si"}, "along_the_path": {"before": {"eV_against_the_top_on_the_structures_mesh": -1.41, "parting_Si2–C4_Å": 1.88, "bonded": "Si to 1 Pt; C to 1 Si (×2)"}, "top": {"eV_against_the_top_on_the_structures_mesh": 0.0, "parting_Si2–C4_Å": 2.55, "bonded": "Si to 1 Pt and 1 Si; C to 1 Si (×2)"}, "after": {"eV_against_the_top_on_the_structures_mesh": -0.67, "parting_Si2–C4_Å": 3.94, "bonded": "Si to 2 Pt and 1 Si; C to 1 Si"}}, "at_the_top": {"bonds_to_the_slab_Å": {"Si2–Si(s)": [2.5], "Si2–Pt(s)": [2.59], "C6–Si(s)": [1.98], "C12–Si(s)": [1.98]}, "own_bonds_Å": {"Cl1–Si2": 2.12, "Si2–Cl3": 2.13, "C4–C6": 1.5, "C6–C8": 1.5, "C8–C10": 1.35, "C4–C12": 1.51, "C10–C12": 1.5}, "bader_charge_e": -0.97, "bader_charges_e": {"Cl1": -0.74, "Si2": 1.51, "Cl3": -0.73, "C4": -0.15, "C6": -0.53, "C8": -0.04, "C10": -0.04, "C12": -0.54}, "work_function_eV": {"clean": 5.07, "with_it": 4.92}, "d_band_centre_of_the_bonded_atoms_when_clean_eV": -3.52, "largest_move_of_a_slab_atom_Å": 0.21, "wavenumbers_cm-1": "204i 51 84 99 109 121 131 145 193 217 241 291 346 412 455 545 602 690 748 768 774 892 926 934 960 999 1017 1029 1089 1169 1210 1242 1310 1540 2993 2997 3055 3090 3110", "structure_Å": "Cl1 0.00 0.00 2.48; Si2 -0.10 -1.68 1.19; Cl3 -0.70 -3.30 2.44; C4 2.23 -2.23 2.03; H5 1.54 -2.04 2.86; C6 2.72 -3.65 1.88; H7 2.20 -4.38 2.52; C8 4.20 -3.51 2.10; H9 4.87 -4.36 2.17; C10 4.57 -2.21 2.14; H11 5.60 -1.86 2.22; C12 3.41 -1.30 1.91; H13 3.35 -0.40 2.55; Pt(s) 1.49 -1.95 -0.83; Si(s) -2.26 -1.22 0.00; Si(s) 2.41 -4.10 -0.02; Si(s) 3.58 -0.78 0.02"}}, "run_times": ["a search for a fragment's poses with the learned potential PET-MAD (109 atoms): 673 s on 16 vCPUs (AMD EPYC).", "a search for a step's saddles with the learned potential PET-MAD (109 atoms): 882 s on 16 vCPUs (AMD EPYC).", "rev-vdW-DF2 search for a saddle and its ends in our DFT code, with the learned potential PET-MAD choosing the steps (109 atoms): 2,573 s on 16 vCPUs (AMD EPYC).", "rev-vdW-DF2 relaxation of a slab in our DFT code (96 atoms): 43 s on 16 vCPUs (AMD EPYC).", "rev-vdW-DF2 single point on a slab in our DFT code, with a search for lower electronic states, 3 runs (96 to 109 atoms): 25 to 295 s each on 16 vCPUs (AMD EPYC).", "r²SCAN+rVV10 single point on a slab in our DFT code, with a search for lower electronic states, 2 runs (96 to 109 atoms): 137 to 158 s each on 16 vCPUs (AMD EPYC).", "optB88-vdW single point on a slab in our DFT code, with a search for lower electronic states, 2 runs (96 to 109 atoms): 42 to 46 s each on 16 vCPUs (AMD EPYC).", "RPBE single point on a slab in our DFT code, with a search for lower electronic states, 2 runs (96 to 109 atoms): 25 to 38 s each on 16 vCPUs (AMD EPYC).", "searches for saddles and their ends with a learned potential, and not DFT (109 atoms): 24 s on one shared H100.", "rev-vdW-DF2 force constants of an adsorbate by finite differences in our DFT code, 3 runs (109 atoms): 528 to 1,232 s each on 16 vCPUs (AMD EPYC, Intel Xeon)."]}